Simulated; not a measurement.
{"formula": "Ni6AlAs", "space_group": "P4/mmm", "property": "optical response and colour of a metal", "method": {"name": "r²SCAN", "program": "dft", "known_error": "In our tests on 21 metals, its reflectance near 633 nm missed the measured one by 4 percentage points in the median, but by 19 to 28 in copper, TiN and AuAl₂, and in an earlier test by 38 in VN."}, "notes": ["The spectrum is that of independent particles, without local fields or spin–orbit coupling. The free electrons' damping isn't calculated, but taken as 0.1 eV. The transitions between bands are smeared by 0.1 eV, and their lifetimes, which would smooth peaks and dips, are left out.", "A reflectance is a flat surface's at normal incidence, and the colour is that of its mirror reflection in daylight. They and ε are means over polarisations. The film is free-standing and has that mean ε, and the sunlight is AM1.5G. The sphere is far smaller than the wavelength, and a value for a range is a mean over photon energy.", "These are the figures of the magnetic order that is given, and can change much with that order. The plasma energy and colour can be far off if the moments are false.", "The lowest plasmon is taken as the first energy at which ε₁ rises through zero with an ε₂ under 2, or under 5 if that zero is sharp. The strongest peak of energy loss can lie far higher. Over 8 eV ε₁ often grazes zero, so the plasmon can be many eV wide, and another zero could have counted. Its energy hasn't been tested against measurement."], "caution": "The crystal's structure or ground state is in some doubt; see the notes after the results.", "structure": {"cell": {"a": 5.001, "c": 3.524}, "sites": [["Ni", "2e", 0, 0.5, 0.5], ["Ni", "4j", 0.2488, 0.2488, 0], ["Al", "1b", 0, 0, 0.5], ["As", "1d", 0.5, 0.5, 0.5]], "relaxed_in": "r²SCAN", "starting_structure": "a calculated one from the Alexandria database"}, "values": {"unscreened_plasma_energy_of_free_electrons_eV": 2.29, "least_unscreened_plasma_energy_over_polarisations_eV": 2.22, "polarisation_of_plasmon_and_onset": "none, as they are those of the mean ε", "lowest_plasmon_eV": 19.21, "interband_onset_eV": null, "reflectance_percent": {"450 nm": 58, "550 nm": 66, "633 nm": 68, "650 nm": 68}, "permittivity_at_633_nm": {"ε1": -12, "ε2": 28}, "interband_ε2": {"0.5 eV": 38, "0.75 eV": 45, "1 eV": 59, "1.25 eV": 64, "1.5 eV": 58, "2 eV": 27, "3 eV": 9.5, "5 eV": 10}, "plasmonic_quality_−ε1/ε2_at_633_nm": 0.43, "colour_CIELAB": {"L*": 85, "a*": -1, "b*": 7, "C*": 7}, "sunlight_absorbed_by_an_opaque_piece_percent": 35, "daylight_through_a_10_nm_film_percent": 19, "width_of_hyperbolic_range_eV": 0.0, "absorption_of_a_small_sphere_in_water_um2_per_um3": {"400 to 700 nm": 17, "700 to 1350 nm": 2.4}, "mean_interband_ε2_from_800_to_2500_nm": 55}, "ground_state": {"method": "r²SCAN", "program": "dft", "energy_above_hull_meV_per_atom": 34, "magnetic_order": "ferromagnetic", "kind_of_order_is_decided_in_this_method": false}, "notes_on_the_results": {"notes": ["The free electrons' plasma energy is 2.29 eV (2.3 across c and 2.2 along c). The mean ε₁ first rises through zero at 0.26 eV, but with an ε₂ of 49 that is too damped to count as a plasmon. The lowest zero that is sharp, or has little loss, is the plasmon at 19.21 eV.", "Up to 8 eV, the mean ε₂ of the transitions between bands has local peaks of 64 at 1.2 eV and 10 at 5.0 eV. It is already over 1 at 0.3 eV, the lowest energy that is looked at, so no onset is given. A clear window, in which it stays under 1 just above the plasmon, is looked for only where the plasmon lies under 5 eV.", "The absorption of a small sphere of it in water has no strong, clear peak between 0.5 and 5 eV, but rises to 44 μm² per μm³ by 5 eV. The sphere's plasmon needs ε₁ near −3.5 and a small ε₂.", "The remaining notes are on the crystal's structure and ground state.", "The magnetic order is undecided, since the lowest states are too close to rank with confidence. DFT often gives a metal weak moments that the real one lacks, so this one's may not be real."]}, "run_times": {"this_property": ["r²SCAN single point with independent-particle optics (8 atoms, 980 k-points, 490-point k-mesh for the optics, 125 bands, k·p interpolation between the k-points, spin-polarised): 2.6 min on 4 vCPUs (AMD EPYC)."]}}